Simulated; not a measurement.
{"property": "XPS core-level shifts at a defect", "host": "α-quartz SiO₂", "formula": "SiO2", "space_group": "P3_221", "defect": "Al on a site of Si next to an interstitial H", "symbol": "Al_Si–H_i(0)", "charge": 0, "series": ["Core-level shifts of Al in α-quartz SiO₂", "Core-level shifts of the host's atoms around a guest on a site of Si next to an interstitial H in α-quartz SiO₂"], "method": "Every value is calculated by DFT, and not measured, in the plane-wave PAW program VASP 6.6.1. The cell has 144 sites, on a lattice from r²SCAN in our DFT code, with one mean-value k-point, a cutoff of 410 eV and the PAW files Al_GW, H, O and Si_GW. The start is the lowest state of this charge in an earlier search of many sites, shapes and spins, in r²SCAN and HSE06. Its relaxation is in the meta-GGA r²SCAN, as a closed shell. That state's bonds, charges and core levels are used to choose at most three atoms, within 5.5 Å of the defect. On that structure, r²SCAN, the screened hybrid HSE06 and the GGA PBEsol give each one's binding energy as the difference of two total energies (ΔSCF), without and with a whole core hole. Its electron leaves the cell, the valence electrons relax, and the atoms and the other core electrons are held. The hole has no spin, and there is no spin–orbit coupling. Such an energy holds a constant of the PAW file, so only its shift is given, from a reference in the same supercell. Our own code aligns each cell with the perfect one by its far atoms' core levels, and takes out the potential of a charged defect's images, as Kumagai and Oba's point charges (Phys. Rev. B 89, 195205) in the crystal's calculated static permittivity. Bader charges are from critic2, with the smooth valence density summed in the whole density's basins, so they can differ from all-electron ones. The warm-ups start from neutral atoms' density, which in a charged cell draws a harmless warning from VASP's mixer (BRMIX).", "definitions": "A positive shift is to a higher binding energy. It's that between two peaks of one sample, with one Fermi level, in the limit of few defects. A defect that moves the Fermi level also moves all the peaks together, which isn't counted. A charged defect's own potential is counted, with no screening by free carriers or by a nearby defect of the other sign. The initial-state part is from the Kohn–Sham core level in the ground state, and the screening part is the rest, which is negative where the electrons screen the hole better than at the reference. The final state is the one that an SCF with a closed shell reached, and there are no satellites, widths or intensities. Few atoms lie beside a dilute defect, so a shift doesn't show that its peak could be seen. A small v is a vacancy.", "lab_check": "This method missed its lab check, whose mark was a mean miss of 25%. On 36 shifts of a host's atom with one or two known bonds changed, r²SCAN's mean miss was 0.63 eV, or 56% of the measured shifts' mean size (59% in HSE06 and 52% in PBEsol). Of the 34 that were measured at 0.3 eV or more, it gave 33 the right sign and 1 almost no shift, but it gave the smaller shift of Si–H in silicon the wrong sign. All are lines of O, C, Si, Ge or As, so no metal's line was checked, and none was measured at a lone defect in a bulk crystal. They are of the same bond at a surface, at an interface or in a film, where its strain, screening and charge differ. Our shift was too large in 13 of the 14 where our defect was charged (mostly O–H), and too small in 15 of the 22 where it was neutral. On 6 shifts between two forms of a guest, mostly in heavily doped or implanted samples, r²SCAN's mean miss was 2.55 eV (89%), with every sign right. Most of that miss is from two shifts in SiO₂ between forms of opposite charge, which it made about 2.5 times too large.", "known_error": "In our tests in r²SCAN, a cell about twice as large moved 35 shifts at 16 charged defects by a mean 0.02 eV (1.5% of their mean size) and at most 0.08, and 12 shifts at 6 neutral ones by a mean 0.04 eV (6%) and at most 0.15, at a deep defect in silicon. A cutoff of 600 eV with harder PAW files for the light elements moved 20 shifts by a mean 0.01 eV (0.7%). Like atoms' core levels in the perfect cells differ by up to 0.04 eV, and mostly by under 0.01, so a shift of under 0.1 eV means little. Searching 61 defects again, with three times the random moves, found a lower state at 7 of their 183 stable charges (4%).", "notes": ["H has no core level.", "In our tests on a few gas molecules, the frozen core of this PAW file for Al put two Al 2p shifts a mean 0.15 eV (12%) off all-electron ΔSCF's in PySCF."], "lines": [{"line": "Al 2p", "atom": "Al1", "which": "the defect's own Al", "neighbours_in_r²SCAN": "4 O at 1.69 to 1.89 Å", "Bader_charge_in_r²SCAN_e": 2.49, "against": "the line of Al_Si(-1) in the same crystal", "shift_eV": {"r²SCAN": 1.76, "HSE06": 1.78, "PBEsol": 1.7}, "agreement_between_methods": "The three methods agree on the sign. They span 0.08 eV, or 5% of their mean size.", "parts_in_r²SCAN_eV": {"initial_state": 1.72, "screening": 0.04}, "alignment_and_images_included_in_r²SCAN_eV": 0.75, "reference_sites_in_r²SCAN": [{"neighbours": "4 O at 1.73 Å", "Bader_charge_e": 2.49}]}, {"line": "O 1s", "atom": "O3", "which": "an O that is bonded to H, and is on or near a site of its own, 1.0 Å from the nearest part of the defect", "neighbours_in_r²SCAN": "1 H at 0.98 Å, 1 Si at 1.69 Å and 1 Al at 1.89 Å", "Bader_charge_in_r²SCAN_e": -1.54, "against": "the line of O in the perfect crystal", "shift_eV": {"r²SCAN": 2.04, "HSE06": 2.08, "PBEsol": 1.94}, "agreement_between_methods": "The three methods agree on the sign. They span 0.14 eV, or 7% of their mean size.", "parts_in_r²SCAN_eV": {"initial_state": 1.79, "screening": 0.25}, "alignment_and_images_included_in_r²SCAN_eV": 0.0, "reference_sites_in_r²SCAN": [{"neighbours": "2 Si at 1.61 to 1.62 Å", "Bader_charge_e": -1.62}]}, {"line": "O 1s", "atom": "O4", "which": "of the O at and around the defect, the one with the largest negative initial-state shift, which is on or near a site of its own, 1.7 Å from the nearest part of the defect", "neighbours_in_r²SCAN": "1 Si at 1.59 Å and 1 Al at 1.69 Å", "Bader_charge_in_r²SCAN_e": -1.62, "against": "the line of O in the perfect crystal", "shift_eV": {"r²SCAN": -1.15, "HSE06": -1.16, "PBEsol": -1.12}, "agreement_between_methods": "The three methods agree on the sign. They span 0.04 eV, or 3% of their mean size.", "parts_in_r²SCAN_eV": {"initial_state": -1.06, "screening": -0.09}, "alignment_and_images_included_in_r²SCAN_eV": 0.0, "reference_sites_in_r²SCAN": [{"neighbours": "2 Si at 1.61 to 1.62 Å", "Bader_charge_e": -1.62}]}], "structure_in_r²SCAN": {"shape": "One Al lies on a 4-fold site of Si, with 4 O at 1.69 to 1.89 Å. One H lies between the sites, with 1 O at 0.98 Å. Those two atoms are 2.41 Å apart.", "largest_force_eV_per_Å": 0.02, "triplet_above_the_closed_shell_at_this_structure_and_k_point_eV": 6.77, "nearest_and_most_shifted_atoms": {"columns": "atom, x, y and z (Å from the defect's middle), Bader charge (e), and initial-state shift (eV; Al 2p, O 1s and Si 2p) from its own site in the perfect crystal, or for one of the defect's own atoms from its reference", "rows": ["Al1 0.577 0.925 -0.516 +2.49 +1.72", "H2 -0.577 -0.925 0.516 +0.71 –", "O3 -0.597 0.047 0.671 -1.54 +1.79", "O4 2.043 1.136 0.307 -1.62 -1.06", "O5 -0.220 2.365 -0.938 -1.61 -1.00", "O6 0.574 -0.271 -1.735 -1.61 -1.03", "O7 -0.535 -2.965 0.306 -1.62 +0.50", "Si8 -2.042 0.551 1.376 +3.23 +0.63", "O9 -2.602 -0.798 2.026 -1.62 +0.39", "O10 -2.486 -1.971 -1.050 -1.62 +0.20", "O11 0.632 -2.550 2.579 -1.62 +0.13", "Si12 -1.953 -3.349 -0.403 +3.23 +0.28", "Si13 0.509 -3.626 1.384 +3.23 +0.20", "Si14 -1.030 2.919 -2.193 +3.22 -0.49", "Si15 1.527 -1.410 -2.294 +3.23 -0.52", "Si16 3.034 0.588 1.417 +3.23 -0.51"]}, "references": {"Al_Si(-1)": "One Al lies on a 4-fold site of Si, with 4 O at 1.73 Å."}, "primitive_cell_Å": ["4.9192 0.0000 0.0000", "-2.4596 4.2602 0.0000", "0.0000 0.0000 5.4160"], "supercell_matrix": [[-2, 1, 0], [-2, -3, 0], [2, 1, 2]], "nearest_image_Å": 13}, "run_times": ["r²SCAN relaxation in VASP, with core levels and a triplet's single point (145 atoms): 925 s on 16 vCPUs (AMD EPYC).", "r²SCAN relaxation of the perfect cell in VASP, with core levels and Bader charges (144 atoms): 271 s on 16 vCPUs (Intel Xeon).", "r²SCAN relaxation in VASP, with core levels, a triplet's single point and Bader charges (144 atoms): 1,072 s on 16 vCPUs (AMD EPYC).", "r²SCAN single point in VASP, and its Bader charges in critic2, 3 runs (144 to 145 atoms): 191 to 238 s each on 16 vCPUs (AMD EPYC, Intel Xeon).", "r²SCAN single points without a core hole and with each, in VASP, from a semilocal warm-up, 3 runs (144 to 145 atoms): 248 to 761 s each on 16 vCPUs (AMD EPYC).", "HSE06 single point without a core hole, in VASP, from a semilocal warm-up, 3 runs (144 to 145 atoms): 600 to 873 s each on 16 vCPUs (AMD EPYC).", "HSE06 single point with a core hole, in VASP, from a semilocal warm-up, 5 runs (144 to 145 atoms): 730 to 1,044 s each on 16 vCPUs (AMD EPYC).", "PBEsol single points without a core hole and with each, in VASP, from a semilocal warm-up, 3 runs (144 to 145 atoms): 157 to 323 s each on 16 vCPUs (AMD EPYC).", "PBEsol single point without a core hole, in VASP, from a semilocal warm-up (144 atoms): 74 s on 16 vCPUs (Intel Xeon)."]}